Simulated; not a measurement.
{"formula": "BaMoF7", "space_group": "P2_1/m", "property": "dielectric response", "method": {"name": "r²SCAN+U (U = 2.7 eV on Mo) finite displacements for the vibrations and the Born charges, by forces and Berry phases, and HSE06 perturbation theory for the electronic permittivity, at 0 K, in its magnetic order", "program": "dft", "known_error": "In our tests of this method on magnetic insulators in which HSE06 gave a value, most of them with a U, the electronic permittivity was typically 5% from the measured one (12 crystals, whose mean errors reached 10%), and the static one typically 7% (15, many measured at room temperature, whose mean errors reached 21%), but no tested crystal had a moment on a 4d or 5d metal."}, "notes": ["Perturbation theory here doesn't take r²SCAN with spin, so the electronic permittivity is HSE06's, on the same structure.", "The indices and the reflectance, at normal incidence, hold well below the gap and above the vibrations, and the polarisability is by Clausius and Mossotti's relation. A single permittivity is a mean over directions, and the single index and the reflectance follow from the mean electronic permittivity. The principal indices are listed lowest first, and the birefringence is their spread.", "Tensors have x along a and y in the plane of a and b, and a Born tensor is that of the atom at its site's listed position, with a row for each direction of the field. An element's sites are numbered in the structure's order.", "The listed frequencies are harmonic, at Γ and transverse, with each degenerate set given once, and a negative one is imaginary. Stability away from Γ wasn't calculated.", "The remaining notes are on the crystal's structure and ground state.", "The gap in r²SCAN+U may be too narrow, but a U on Mo or W can also open a gap in a crystal that is really a metal.", "r²SCAN+U can choose the wrong magnetic order, or give one to a crystal that really has none.", "A U can give moments to a compound with one d electron that really has none, as it does the metal SrVO₃, and VO₂, whose ions really pair."], "caution": "Some of these results are doubtful; see the notes after them.", "structure": {"cell": {"a": 5.006, "b": 7.483, "c": 6.909, "beta": 94.16}, "sites": [["Ba", "2e", 0.0351, 0.25, 0.3015], ["Mo", "2e", 0.4556, 0.25, 0.776], ["F", "2e", 0.1513, 0.25, 0.9329], ["F", "2e", 0.5789, 0.25, 0.5125], ["F", "2e", 0.6144, 0.25, 0.0428], ["F", "4f", 0.1984, 0.0802, 0.6439], ["F", "4f", 0.3272, 0.5408, 0.2062]], "relaxed_in": "r²SCAN+U (U = 2.7 eV on Mo)", "starting_structure": "a guess, made by putting other elements into another crystal's structure, and relaxing or resizing it with learned potentials"}, "values": {"static_permittivity": null, "electronic_permittivity": 2.5, "ionic_permittivity": null, "refractive_index": 1.58, "principal_refractive_indices": [1.569, 1.57, 1.603], "birefringence": 0.034, "reflectance_below_the_gap": 0.051, "electronic_polarisability_Å3_per_formula_unit": 10.3, "static_permittivity_tensor": null, "electronic_permittivity_tensor": [[2.47, 0, 0.03], [0, 2.46, 0], [0.03, 0, 2.56]], "born_charges_e": [{"site": "Ba", "mean": 2.96, "tensor": [[2.83, 0, -0.08], [0, 2.92, 0], [0.12, 0, 3.11]]}, {"site": "Mo", "mean": 4.86, "tensor": [[4.78, 0, 0.35], [0, 4.84, 0], [0.14, 0, 4.97]]}, {"site": "F1", "mean": -1.07, "tensor": [[-1.36, 0, 0.7], [0, -0.46, 0], [0.76, 0, -1.37]]}, {"site": "F2", "mean": -1.12, "tensor": [[-1.0, 0, 0.52], [0, -0.62, 0], [0.52, 0, -1.76]]}, {"site": "F3", "mean": -1.08, "tensor": [[-0.88, 0, -0.61], [0, -0.46, 0], [-0.58, 0, -1.9]]}, {"site": "F4", "mean": -1.19, "tensor": [[-1.14, -0.59, -0.44], [-0.55, -1.41, -0.32], [-0.43, -0.29, -1.02]]}, {"site": "F5", "mean": -1.08, "tensor": [[-1.04, -0.78, 0], [-0.74, -1.7, 0.12], [-0.05, -0.08, -0.5]]}], "infrared_active_frequencies_cm-1": [72, 73, 100, 105, 132, 139, 150, 199, 260, 281, 309, 313, 330, 332, 335, 385, 414, 414, 495, 521, 569, 574, 632], "permittivity_that_each_adds": null, "other_optical_frequencies_cm-1": [-41, -36, 52, 61, 69, 72, 80, 87, 103, 113, 125, 152, 221, 249, 271, 295, 315, 325, 344, 345, 386, 418, 436, 470, 545, 557, 593, 633], "highest_polar_longitudinal_frequency_cm-1": 667}, "ground_state": {"method": "r²SCAN+U", "program": "dft", "energy_above_hull_meV_per_atom": 0, "magnetic_order": "ferromagnetic", "kind_of_order_is_decided_in_this_method": false}, "notes_on_the_results": {"notes": ["The static permittivity is too unsure to count as a result. A vibration at Γ is imaginary, at 41i cm⁻¹, so in r²SCAN+U the crystal would distort, unless zero-point motion or heat holds it. The ions' response holds only at a minimum. Moving the atoms along the vibration at 41i cm⁻¹ would lower the space group to P-1. As calculated, the static permittivity would be 11.0 along b, and from 8.10 to 8.33 in the plane of a and c, with a mean of 9.14.", "The lowest optical vibration's kinetic energy is 100% F, and the highest one's 100% F.", "By site, the lowest vibration's kinetic energy is 59% F5 and 31% F3.", "The structure's symmetry forbids piezoelectricity.", "For comparison, the crystal was relaxed again and calculated wholly in PBEsol, with a U of 4.38 eV on Mo. Its volume there is 0.4% smaller. Its gap on the k-mesh is then 1.66 eV. That gives a mean electronic permittivity of 2.70 and no firm static one, with the lowest vibration at 65i cm⁻¹. That relaxation, and any run in PBEsol with phonons or Berry phases, count in this record's times, but not in its values.", "The remaining notes are on the crystal's structure and ground state.", "Learned potentials relaxed some other structures of this formula and put them higher, and DFT didn't calculate them, so one may still be lower.", "The magnetic order is undecided, since the lowest states are too close to rank with confidence.", "The gap depends on the order: in r²SCAN+U and on the same k-points, another state, with opposed spins and no net moment, has a gap that is 0.06 eV wider."]}, "run_times": {"this_property": ["r²SCAN+U finite-difference Γ-point phonons with their ground state (18 atoms, 60 k-points, spin-polarised): 7.4 min on 16 vCPUs (Intel Xeon).", "r²SCAN+U single point with Berry-phase polarisation, 33 runs (18 atoms, 120 k-points, spin-polarised): 13 to 59 s each on 16 vCPUs, summing to 15 min.", "HSE06 single point (18 atoms, 20 k-points, spin-polarised): 2.4 min on 16 vCPUs (Intel Xeon).", "HSE06 DFPT permittivity and Born charges with their ground state (18 atoms, 20 k-points, further k-points of its own for the field's response, spin-polarised): 13 min on 32 vCPUs (Intel Xeon).", "PBEsol+U single point, 4 runs (18 atoms, spin-polarised): from 8 s (24 k-points, light settings) to 10 s (45 k-points) on 4 vCPUs (AMD EPYC), summing to 37 s.", "PBEsol+U single point (18 atoms, 168 k-points, spin-polarised): 13 s on 16 vCPUs (AMD EPYC).", "PBEsol+U search for the lowest filling of the orbitals, 2 runs (18 atoms, 12 k-points, spin-polarised, light settings): 7 to 62 s each on 4 vCPUs (AMD EPYC).", "PBEsol+U relaxation (18 atoms, 45 k-points, spin-polarised, 7 steps): 15 s on 16 vCPUs (AMD EPYC).", "PBEsol+U single point with band energies, 3 runs (18 atoms, 168 k-points, spin-polarised): from 15 s (bands at 9 k-points) to 31 s (bands at 88 k-points) on 16 vCPUs (AMD EPYC), summing to 62 s.", "PBEsol+U DFPT Γ-point phonons, permittivity and Born charges with their ground state (18 atoms, 60 k-points, further k-points of its own for the field's response, spin-polarised): 1.8 min on 16 vCPUs (AMD EPYC).", "Together these used 14 vCPU-hours."]}}